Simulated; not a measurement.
{"formula": "Mo4Fe3", "space_group": "P6/mmm", "property": "magnetic moments under pressure", "method": {"name": "r²SCAN, from cells of slightly less and more volume with the shape and atoms relaxed, at 0 K", "program": "dft", "known_error": "In our tests of r²SCAN on three strongly magnetic metals, the net moment's fall with pressure was within 12% of the measured one in two of them, but three times too small in YFe₂, and in 29 crystals whose d ln m/d ln V was 1 or more, another meta-GGA found no magnetic order in half, and typically differed by a factor of two in the rest."}, "notes": ["The remaining notes are on the crystal's structure and ground state.", "r²SCAN puts the magnetic metals Cr, Fe and Co too low in energy beside many of their compounds, so one that has been made can seem unstable, most of all where that element is among its competing phases.", "r²SCAN can give a metal moments that are too large, or that the real one lacks, and can choose the wrong order."], "values": {"log_moment_slope_with_log_volume": 1.78, "hydrostatic_bulk_modulus_GPa": 213}, "structure": {"cell": {"a": 4.788, "c": 4.855}, "sites": [["Mo", "2c", "1/3", "2/3", 0], ["Mo", "2e", 0, 0, 0.2415], ["Fe", "3g", 0.5, 0, 0.5]], "relaxed_in": "r²SCAN", "starting_structure": "a calculated one from the Alexandria database"}, "ground_state": {"method": "r²SCAN", "program": "dft", "energy_above_hull_meV_per_atom": 137, "magnetic_order": "antiferromagnetic"}, "notes_on_the_results": {"notes": ["With 2% less and more volume (steps of 0.02 in ln V), and the shape and atoms relaxed, in the same magnetic order, the pressure changes by +4.55 and −3.97 GPa, which is a bulk modulus of 213 GPa. Each 1% of volume changes a by 0.32% and c by 0.35%.", "The integral of the spin density's size, which is 1.18 μB per atom, changes by −3.38% when squeezed and by +3.74% when stretched, so d ln m/d ln V is 1.78."]}, "run_times": {"this_property": ["r²SCAN relaxation in a fixed cell, 5 runs (14 atoms, 605 k-points, spin-polarised, 3 steps): 19 to 41 s each on 16 vCPUs (AMD EPYC), summing to 2.9 min."]}}